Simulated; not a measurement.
{"formula": "Ga2(SO4)(TeO3)(OH)2", "space_group": "P2_1/m", "property": "effective masses", "method": {"name": "r²SCAN+rVV10 without spin–orbit coupling or phonons, as the bare bands' conductivity masses, averaged over each edge's carriers at 300 K", "program": "The DFT code and BoltzTraP2 26.3.1"}, "notes": ["The layers lie in the ab plane.", "A carrier's mass is the harmonic mean over directions.", "The distance to the next band is the least at one k-point, among the states within 0.1 eV of the edge.", "Spin–orbit coupling on its heavy atoms can change the masses markedly.", "Coordinates of k are in the reciprocal axes of the conventional cell.", "The remaining notes are on the crystal's structure and ground state.", "The gap in r²SCAN+rVV10 is typically 20 to 30% too narrow, by our tests."], "caution": "Some of these results are doubtful; see the notes after them.", "values": {"electron_mass_mₑ": 3.3, "electron_masses_by_direction_mₑ": {"along b": 1.6, "at 3° from the normal to the bc plane": 5.6, "at 3° from c": 14}, "electron_mass_within_layers_mₑ": 2.4, "electron_density_of_states_mass_mₑ": 6.8, "effective_density_of_conduction_states_at_300_K_per_cm3": 4.4e+20, "conduction_bottom_at": "near k = (0, 0.44, 0.44)", "distance_to_the_next_conduction_band_eV": 0.0, "hole_mass_mₑ": 9.1, "hole_masses_by_direction_mₑ": {"at 20° from the normal to the bc plane": 4.9, "at 20° from c": 12, "along b": 25}, "hole_mass_within_layers_mₑ": 8.9, "hole_density_of_states_mass_mₑ": 13, "effective_density_of_valence_states_at_300_K_per_cm3": 1.2e+21, "valence_top_at": "zone-boundary point k = (0.5, 0, −0.5)", "distance_to_the_next_valence_band_eV": 0.0}, "structure": {"cell": {"a": 5.004, "b": 9.725, "c": 6.938, "beta": 93.86}, "sites": [["Ga", "4f", 0.2422, 0.0771, 0.4438], ["H", "4f", 0.167, -0.0378, 0.7772], ["Te", "2e", 0.8122, 0.25, 0.6955], ["S", "2e", 0.4624, 0.25, 0.0992], ["O", "2e", 0.0722, 0.25, 0.495], ["O", "2e", 0.3887, 0.25, 0.8906], ["O", "2e", 0.7522, 0.25, 0.1382], ["O", "4f", 0.0679, 0.0178, 0.6808], ["O", "4f", 0.3422, 0.1244, 0.1849], ["O", "4f", 0.4031, 0.6103, 0.433]], "relaxed_in": "r²SCAN+rVV10", "starting_structure": "a measured one from the Crystallography Open Database"}, "ground_state": {"method": "r²SCAN+rVV10", "program": "dft", "energy_above_hull_meV_per_atom": 0, "magnetic_order": "none"}, "notes_on_the_results": {"on_the_method": {"known_error": "We have no test on bands as narrow as its electrons' and holes', whose masses depend strongly on the functional, and whose real carriers often hop as small polarons."}}, "run_times": {"this_property": ["r²SCAN+rVV10 single point with band energies, 7 runs (30 atoms, 36 k-points): from 7 s (bands at 1 k-point) to 43 s (bands at 95 k-points) on 16 vCPUs (AMD EPYC), summing to 3.1 min.", "BoltzTraP2, band interpolation and Boltzmann transport (30 atoms, 11 bands, 635 irreducible k-points): 19 s on 4 vCPUs (AMD EPYC).", "Together these used 51 vCPU-minutes."]}}